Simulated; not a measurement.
{"formula": "Na3MnCl6", "space_group": "P2_1/c", "property": "magnetic ground state among collinear orders", "method": {"name": "r²SCAN+U (U = 1.7 eV on Mn)", "program": "dft", "known_error": "On oxides and halides with a U in our tests, it told rightly whether a magnet has a net moment or is an antiferromagnet in 158 of 184, missed measured ordered moments by 0.3 μB on average, and gave an order to 10 of 11 that really have none. Its competing phases and elements may have used any of our builds. Put on one zero, their energies agreed within 0.13 meV per atom in nine of ten, but about one magnetic run in fifty ended in another state."}, "notes": ["The moments are spins alone, and a site's is that within a sphere whose radius is about 0.4 of its atom's shortest bond.", "A label such as Cl1 counts that element's sites, in the structure's order.", "In our tests on five chlorides and bromides, the gap in r²SCAN with a U was up to 1.5 eV too narrow."], "caution": "Some of these results are doubtful; see the notes after them.", "values": {"magnetic_order": "ferromagnetic", "kind_of_order_is_decided_in_this_method": false, "net_moment_μB_per_formula_unit": 4.0, "magnetisation_T": 0.2, "site_moments_μB": {"Mn": 3.8, "Cl1": -0.04, "Cl2": 0.04, "Cl3": -0.05}, "list_of_orders": [{"order": "spins opposed in all of the Mn–Mn pairs at 6.56 Å, none at 6.73 Å and none at 7.21 Å", "energy_meV_per_magnetic_atom": 0.0}, {"order": "parallel spins", "energy_meV_per_magnetic_atom": 0}, {"order": "spins opposed in none of the Mn–Mn pairs at 6.56 Å, half at 6.73 Å and none at 7.21 Å", "energy_meV_per_magnetic_atom": 0.6}, {"order": "spins opposed in all of the Mn–Mn pairs at 6.56 Å, half at 6.73 Å and none at 7.21 Å", "energy_meV_per_magnetic_atom": 0.7}]}, "structure": {"cell": {"a": 6.559, "b": 7.207, "c": 11.36, "beta": 121.95}, "sites": [["Na", "2a", 0, 0, 0], ["Na", "4e", 0.1956, 0.0878, 0.7382], ["Mn", "2d", 0.5, 0, 0.5], ["Cl", "4e", 0.1625, 0.1679, 0.4529], ["Cl", "4e", 0.2406, 0.7002, 0.4144], ["Cl", "4e", 0.4147, 0.0587, 0.2765]], "relaxed_in": "r²SCAN+U (U = 1.7 eV on Mn)", "starting_structure": "a calculated one from the Alexandria database"}, "ground_state": {"method": "r²SCAN+U", "program": "dft", "energy_above_hull_meV_per_atom": 18}, "notes_on_the_results": {"notes": ["By their coarse meshes of k-points, the list's energies can be several meV off.", "The lowest orders that were compared lie within 1 meV per magnetic atom of each other, so in this method the crystal would order only below about 10 K, if at all, unless other pairs of spins couple more strongly.", "Another structure of this formula, one built by analogy in space group C2/c, lies 6 meV per atom below the crystal.", "The magnetic order is undecided, since the lowest states are too close to rank with confidence. One of them has opposed spins and no net moment, and the values are for another.", "This is the lowest state found from eight collinear starts. The list's distances and energies, per Mn, are from rougher runs with fewer k-points, on the structure relaxed from parallel spins. With the full k-points, and relaxed only where that promised a gain, the best other state lies within 0.1 meV per Mn of it. In the rougher runs, an opposed order at +0.8 meV per Mn has a gap in r²SCAN+U that is 0.07 eV wider than parallel spins'. The list leaves out further states, from +0.7 up.", "The electrons with a U may settle in several states, and this is the lowest that a search found in this cell."]}}